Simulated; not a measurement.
{"formula": "La5Bi2Sb2", "space_group": "Cmce", "property": "orbital make-up of the electronic states", "method": {"name": "r²SCAN+rVV10, with Löwdin's projections of the states", "program": "our DFT code", "known_error": "In our tests on 61 crystals, our DFT code and VASP agreed within 0.05 eV on a centre and 1 point on a share nine times in ten, but another choice of orbitals often changes a share by 10 to 60% of itself, and typically moves a centre by 0.1 eV, or by 0.3 for an early metal's d and 0.7 for a metal's p."}, "notes": ["Our DFT code projects the states on free atoms' orbitals, made orthogonal by Löwdin's method, and our own script averages over energy, so counts and shares are approximate.", "A shell's centre is the mean energy of the middle 80% of its filled states, over all its element's atoms, and its marks are the means around their 10% and 90% points. Its count includes its share of the bonds, so a formally empty shell has one too.", "Energies are from the Fermi level, and states are counted down to −12 eV, or −17 for La 5d, Bi 6s, Bi 6p, Sb 5s and Sb 5p. A shell may have gaps between its marks, so its centre is a mean and needn't be a level. Weight in a distant band can pull a mark far out, and the centre too.", "Densities of states are of both spins, and are converged to about 5%, except beside narrow peaks and in dips. Those at the Fermi level are averaged over about 0.1 eV, so beside a steep edge they take in its tail.", "The rest of the states lies in shells that aren't named, such as most elements' outer s, or in no orbital, as between the atoms. Most metals' empty p shells aren't projected on, so their neighbours' counts and shares take in part of that weight.", "The d shell of La is wide enough to take in part of the neighbours' states, so its weight in the filled states and at the Fermi level can be too high.", "The f shell of La is empty in the free atom, so its count is mixed in from other states, and its weight in the filled states and at the Fermi level depends much on the projection.", "These states are calculated without spin–orbit coupling, which would split Bi 6p and Sb 5p."], "caution": "The crystal's structure or ground state is in some doubt; see the notes after the results.", "structure": {"cell": {"a": 16.38, "b": 8.602, "c": 8.637}, "sites": [["La", "4a", 0, 0, 0], ["La", "16g", 0.1337, 0.1615, 0.34], ["Bi", "8d", 0.2019, 0, 0], ["Sb", "8f", 0, 0.1421, 0.6421]], "relaxed_in": "r²SCAN+rVV10", "starting_structure": "a calculated one from the Alexandria database"}, "values": {"filled_shells": {"La 5d": {"electrons_per_atom": 2.1, "centre_eV": -2.1, "lower_mark_eV": null, "upper_mark_eV": -0.2}, "La 4f": {"electrons_per_atom": 0.1, "centre_eV": -1.73, "lower_mark_eV": -4.1, "upper_mark_eV": -0.2}, "Bi 6s": {"electrons_per_atom": 1.6, "centre_eV": -10.83, "lower_mark_eV": -11.0, "upper_mark_eV": -10.6}, "Bi 6p": {"electrons_per_atom": 3.7, "centre_eV": -2.34, "lower_mark_eV": -3.4, "upper_mark_eV": -1.5}, "Sb 5s": {"electrons_per_atom": 1.5, "centre_eV": -9.43, "lower_mark_eV": -9.9, "upper_mark_eV": -8.6}, "Sb 5p": {"electrons_per_atom": 3.6, "centre_eV": -2.74, "lower_mark_eV": -3.8, "upper_mark_eV": -1.5}}, "states_at_the_fermi_level_per_eV_per_atom": 0.88, "mean_states_per_eV_per_atom_in_ranges_from_the_fermi_level": {"−1.5 to 0 eV": 0.4, "−0.3 to 0 eV": 0.68, "0 to 0.3 eV": 0.8, "0 to 1.5 eV": 1.36}, "shares_at_the_fermi_level_percent": {"La 5d": 82, "La 4f": 6, "Sb 5p": 3, "Bi 6p": 3, "the rest": 6}, "states_at_the_fermi_level_per_eV_per_atom_of_its_element": {"La 5d": 1.29, "La 4f": 0.1, "Bi 6s": 0.008, "Bi 6p": 0.11, "Sb 5s": 0.01, "Sb 5p": 0.12}}, "ground_state": {"method": "r²SCAN+rVV10", "program": "our DFT code", "energy_above_hull_meV_per_atom": 41, "magnetic_order": "ferromagnetic", "kind_of_order_is_decided_in_this_method": false}, "notes_on_the_results": {"notes": ["Part of La 5d lies far down, among the s bands, which pull its lower mark down to −6.5 eV, so that isn't given as a value.", "Within 1.5 eV of the Fermi level the density of states, per eV and atom and averaged over about 0.1 eV, is highest (4.74) at the upper end of that range. Within 1.5 eV of the Fermi level it is lowest (0.034) at −0.70 eV.", "The remaining notes are on the crystal's structure and ground state.", "The magnetic order is undecided, since the lowest states are too close to rank with confidence. DFT often gives a metal weak moments that the real one lacks, so this one's may not be real."]}, "run_times": {"this_property": ["Our DFT code, r²SCAN+rVV10 single point with density of states (18 atoms, 100 k-points, 648-point k-mesh for the density of states, spin-polarised): 11 min on 32 vCPUs (Intel Xeon)."]}}